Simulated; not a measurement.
{"formula": "W2Rh4Pt3", "space_group": "C2/m", "property": "electric field gradients and quadrupole couplings", "method": {"name": "r²SCAN", "program": "dft", "known_error": "These runs use's own PAW data, which differ from the ground state's."}, "notes": ["The gradients are for atoms at rest. Vzz is the tensor's principal value of largest size. A site's number counts its element's sites in the structure's order.", "Spin–orbit coupling is left out, which can move the gradients at and beside W and Pt. In our tests it moved some heavy elements' by next to nothing, and Bi's in Bi₂Se₃ by over half."], "caution": "Some of these results are doubtful; see the notes after them.", "values": {"sites": {"W": {"Vzz_1e21_V_per_m2": 5.76, "asymmetry": 0.35}, "Rh1": {"Vzz_1e21_V_per_m2": -1.92, "asymmetry": 0.22}, "Rh2": {"Vzz_1e21_V_per_m2": 1.18, "asymmetry": 0.4}, "Pt1": {"Vzz_1e21_V_per_m2": -3.44, "asymmetry": 0.96, "Vzz_axis": "at 37° to its shortest bond (to Rh)"}, "Pt2": {"Vzz_1e21_V_per_m2": 4.83, "asymmetry": 0.08, "Vzz_axis": "at 39° to its shortest bond (to W)"}}}, "structure": {"cell": {"a": 11.712, "b": 3.904, "c": 6.093, "beta": 108.5}, "sites": [["W", "4i", 0.3365, 0, 0.997], ["Rh", "4i", 0.218, 0, 0.312], ["Rh", "4i", 0.4434, 0, 0.6764], ["Pt", "2a", 0, 0, 0], ["Pt", "4i", 0.1159, 0, 0.6696]], "relaxed_in": "r²SCAN", "starting_structure": "a calculated one from the Alexandria database"}, "ground_state": {"method": "r²SCAN", "program": "dft", "energy_above_hull_meV_per_atom": 67, "magnetic_order": "none"}, "notes_on_the_results": {"notes": ["By Löwdin's projections in the DFT code, Pt1's d orbitals hold 8.81 electrons, and dxy + dx²−y² − (dxz + dyz)/2 − dz² is −0.02, with z along the axis of Vzz; Pt2's d orbitals hold 8.87 electrons, and dxy + dx²−y² − (dxz + dyz)/2 − dz² is +0.04, with z along the axis of Vzz. These counts move charge from anions to cations, so they compare only between sites with like neighbours, and to about 0.03 electron. A positive imbalance makes Vzz more positive, but uneven p orbitals, which aren't counted, often outweigh it.", "The gradient at Pt1 and Pt2 is what is left of large parts that cancel.", "At W, Rh1 and Rh2, a coarser mesh of k-points may change the gradient by up to a quarter, or by 0.04 × 10²¹ V/m² where it is small.", "We haven't compared a gradient at W, Pt1 and Pt2 with measurement, so the known error doesn't cover it.", "Where the asymmetry is near 1, Vzz's sign and axis say little."]}, "run_times": {"this_property": ["r²SCAN single point with electric field gradients (9 atoms, 3,240 k-points): 65 s on 16 vCPUs (Intel Xeon).", "r²SCAN single point with electric field gradients on a coarser k-mesh as a check (9 atoms, 1,617 k-points): 79 s on 4 vCPUs (Intel Xeon).", "r²SCAN single point (9 atoms, 720 k-points): 33 s on 16 vCPUs (Intel Xeon).", "Together these used 31 vCPU-minutes."]}}